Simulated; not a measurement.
{"formula": "HfMnIrAl", "space_group": "I-4m2", "property": "altermagnetism and spin splitting", "method": {"name": "r²SCAN", "program": "dft", "known_error": "Its classing of a given order agreed with a second analysis for all 137 antiferromagnets in our tests, so it is as sure as the calculated order and structure."}, "notes": ["In the calculated order, spins are opposed in half of the Mn–Mn pairs at 4.43 Å and in all at 4.55 Å. The real crystal's pattern can be another.", "The values leave out spin–orbit coupling.", "The remaining notes are on the crystal's structure and ground state.", "r²SCAN can choose the wrong magnetic order, or give one to a crystal that really has none."], "caution": "The crystal's structure or ground state is in some doubt; see the notes after the results.", "values": {"is_altermagnet": false, "largest_spin_moment_within_a_sphere_μB": 3.75}, "structure": {"cell": {"a": 4.553, "c": 6.09}, "sites": [["Hf", "2a", 0, 0, 0], ["Mn", "2c", 0, 0.5, 0.25], ["Ir", "2d", 0, 0.5, 0.75], ["Al", "2b", 0, 0, 0.5]], "relaxed_in": "r²SCAN", "starting_structure": "a calculated one from the Open Quantum Materials Database"}, "ground_state": {"method": "r²SCAN", "program": "dft", "energy_above_hull_meV_per_atom": 46, "magnetic_order": "antiferromagnetic"}, "notes_on_the_results": {"notes": ["It isn't an altermagnet, since a translation takes one spin's atoms to the other's, which makes the two spins' bands the same at every k-point. None of the orders that were searched is one.", "The remaining notes are on the crystal's structure and ground state.", "The crystal's relaxation began in space group F-43m with 4 atoms in the primitive cell, and didn't keep that symmetry.", "Calculated moments can open a gap as narrow as this crystal's in one that is really a metal, as r²SCAN's do in TaSe₂, though a real gap may also be wider."]}}